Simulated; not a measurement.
{"formula": "RbCrSnCl6", "space_group": "P312", "property": "Bader charges", "method": {"name": "r²SCAN+U+rVV10 (U = 1 eV on Cr), with Bader's analysis of the density", "program": "our DFT code", "known_error": "In our tests on over 100 crystals, our DFT code's and VASP's mean charges of an element differed by 0.01 e in the median, and by about 0.3 e at most, in perchlorates, where our DFT code's match a calculation with all the electrons."}, "notes": ["A Bader charge is not an oxidation state: in a salt it's usually smaller, and in an alloy it also counts how the atoms share the space.", "Our own script averages the atoms' charges, and gives any maximum of the density on a bond between two like atoms of a non-metal or metalloid to those atoms.", "The values leave out spin–orbit coupling.", "The remaining notes are on the crystal's structure and ground state.", "In our tests on five chlorides and bromides, the gap in r²SCAN with a U was up to 1.5 eV too narrow.", "r²SCAN+U+rVV10 can choose the wrong magnetic order, or give one to a crystal that really has none."], "values": {"mean_charges_e": {"Rb": 0.89, "Cr": 1.68, "Sn": 1.36, "Cl": -0.65}, "mean_basin_volumes_Å3": {"Rb": 28.6, "Cr": 9.2, "Sn": 22.8, "Cl": 33.0}}, "structure": {"cell": {"a": 6.868, "c": 6.767}, "sites": [["Rb", "1a", 0, 0, 0], ["Cr", "1d", "1/3", "2/3", 0.5], ["Sn", "1f", "2/3", "1/3", 0.5], ["Cl", "6l", 0.0506, 0.3922, 0.2944]], "relaxed_in": "r²SCAN+U+rVV10 (U = 1 eV on Cr)", "starting_structure": "a calculated one from the Alexandria database"}, "ground_state": {"method": "r²SCAN+U+rVV10", "program": "our DFT code", "energy_above_hull_meV_per_atom": 72, "magnetic_order": "antiferromagnetic"}, "notes_on_the_results": {"notes": ["The basins leave out 6% of the cell, where the density is under 0.001 electrons per bohr³."]}, "run_times": {"this_property": ["Our DFT code, r²SCAN+U+rVV10 single point with Bader charges (18 atoms, 96 k-points, spin-polarised): 75 s on 16 vCPUs (Intel Xeon)."]}}